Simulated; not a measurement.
{"material": "amorphous SiO₂/largely crystalline HfO₂ with an oxide layer of 75% Dy and 25% Lu", "family": "dipole layers between amorphous silica and largely crystalline hafnia", "design": {"dopant": "Dy", "codopant": "Lu", "share": 25}, "added_cations_1e14_per_cm2": {"Dy": 5.44, "Lu": 1.81}, "method": "Learned potentials made this structure. NEP89 quenched the two films, and PET-MAD relaxed them, and then, with every mass set to 25 u, melted the middle of the stack at 5000 K, held it at 3200 K for 4.5 ps, cooled it to 1400 K in 9 ps and then to 100 K, and relaxed it. r²SCAN in our DFT code at 500 eV (PAW, Γ point, dipole correction) then relaxed it for up to 12 steps, towards 0.12 eV/Å. Atoms tagged 0 stayed where the potentials put them, and those tagged 2 moved as one body. The undoped stacks' and crystalline oxides' values were calculated beforehand in our DFT code, with the same PAW files. A threshold shift is the vacuum step of a blank, which is the same stack with a layer of HfO₂, less this stack's. The learned potential is poor for open 4f shells, so it melted Y in place of Dy, and only the DFT relaxation tells the two apart. There Dy is trivalent, with its 4f electrons held in the core, so their levels are left out of the gap.", "check_against_measurements": "This method missed its check: for six elements, differences between mean shifts were 0.32 V off, where 0.25 was allowed and predicting no change gives 0.44. That supports a large change's direction, and not its size. The other quantities are unchecked. Measured with Dy alone, in other stacks: about −0.25 V from a 1 nm cap, of which an unknown share reached the interface (Van Elshocht et al., Journal of Vacuum Science and Technology B 27, 209, 2009). No measured shift was compared for Lu.", "limits": "There is no silicon channel, gate metal or fixed charge, and the layer was put at the interface by hand. The potentials have no explicit long-range electrostatics. PET-MAD's energies favour large dipoles more than r²SCAN's do, so it probably exaggerates differences between layers. The slab's free faces can set its gap. The melt's height is fixed by an assumed volume for each oxide, which the added thickness mostly repeats.", "note": "This is one small glass. Its step scatters from glass to glass by 0.6 to 1.2 V, depending on the layer, so only the mean of many is a prediction. A state's shares are as our DFT code divides it among the atoms, and another division would give other shares.", "caution": "Some of these results are doubtful; see the notes after them.", "zero_of_the_shifts": "The blank only adds HfO₂ to HfO₂, which should shift nothing, yet its vacuum step lies 0.26 ± 0.05 V from that of the stack with no layer, for an unknown cause. So the zero of these shifts is unsure by about that much, and those from the blank were mostly more negative than the measured ones.", "threshold_shift_of_all_cells_V": {"mean": -0.38, "standard_error": 0.07, "cells": 128, "mean_from_the_stack_with_no_layer": -0.116}, "r2SCAN": {"vacuum_step_hafnia_less_silica_eV": -0.777, "slab_gap_eV": 4.459, "highest_filled_state_shares": {"O": 0.95, "Si": 0.0, "Hf": 0.02, "Lu": 0.01, "Dy": 0.02}, "lowest_empty_state_shares": {"O": 0.55, "Si": 0.06, "Hf": 0.23, "Lu": 0.02, "Dy": 0.14}, "threshold_shift_V": -1.226, "largest_force_left_eV_per_angstrom": 0.093, "dopants": {"Dy": {"effective_coordination_number": 5.43, "oxygen_bond_angstrom": 2.24, "share_of_its_oxygens_on_Si": 0.38, "share_of_its_oxygens_on_Hf": 0.5}, "Lu": {"effective_coordination_number": 4.62, "oxygen_bond_angstrom": 2.164, "share_of_its_oxygens_on_Si": 0.67, "share_of_its_oxygens_on_Hf": 0.22}}, "Si_O_Si_bridges": 43, "oxygens_on_one_Si": 10, "O_O_bonds": 0}, "structure_from_the_learned_potentials": {"cell_angstrom": [10.5, 10.5, 30.0], "elements": "O O Si O Si Si Si O O O O Si O O O O O O O Si O Si O Si O Si Si O O Si O Si O O O O O Si O O Si O Si Si O O Si O O O O Si Si O O O Si O Si O O O O O O O O Si O Si Si O Hf O O Hf O Hf O O Hf O Hf O O O O O Hf Hf O O Hf O O O O Hf O O Hf O O O O O O O Hf Hf O O O O Hf O Hf O Hf Hf O O Hf Hf Hf O O Hf O O Hf O Hf O O O O Hf O Hf O O O O O Lu Dy O O Lu Dy Dy O O O Dy O O Dy O O O O Dy", "tags": "01110001101101101001010101101101101111000100010111111011000110001001110122111111122221211221121121211211112212212122222112221121222221112211212111111111111111111111", "positions_angstrom": [[1.367, 3.552, 9.301], [0.268, 7.68, 11.607], [6.771, 5.007, 9.841], [3.662, 4.044, 14.448], [2.68, 0.043, 7.506], [1.785, 3.06, 7.805], [7.221, 2.867, 6.19], [7.022, 0.185, 14.169], [8.994, 9.684, 11.287], [1.906, 1.447, 7.738], [6.571, 0.342, 11.574], [3.894, 8.506, 12.585], [5.672, 4.278, 8.893], [2.022, 7.216, 15.628], [6.894, 8.25, 11.571], [3.459, 10.0, 8.852], [1.21, 5.083, 11.422], [0.466, 3.497, 6.88], [2.461, 7.602, 8.832], [2.494, 0.789, 15.475], [6.526, 1.433, 5.789], [1.669, 8.532, 14.709], [8.234, 2.994, 7.542], [7.421, 9.649, 10.897], [9.153, 5.465, 6.812], [6.215, 6.886, 12.152], [9.488, 2.726, 14.382], [6.089, 9.77, 7.023], [2.077, 1.071, 13.929], [5.879, 0.426, 13.079], [8.081, 5.749, 9.131], [0.031, 9.217, 11.132], [9.817, 3.301, 10.958], [5.876, 3.805, 6.403], [1.516, 2.411, 11.8], [0.191, 9.092, 14.632], [5.959, 6.033, 10.795], [0.91, 3.576, 10.842], [10.291, 7.312, 8.125], [7.688, 7.738, 7.6], [4.943, 3.433, 7.714], [10.052, 1.442, 13.517], [8.811, 6.591, 7.933], [9.366, 3.856, 6.66], [3.839, 0.305, 6.358], [3.716, 8.516, 10.979], [5.399, 0.698, 6.755], [4.701, 9.775, 13.122], [9.193, 5.639, 11.959], [6.948, 6.116, 13.369], [2.463, 8.343, 13.295], [0.242, 6.171, 12.164], [8.683, 4.08, 11.796], [5.242, 8.067, 8.813], [7.357, 3.938, 10.92], [1.428, 1.212, 16.579], [3.756, 8.474, 9.384], [8.5, 3.417, 5.27], [6.584, 8.789, 8.19], [4.99, 1.812, 13.183], [0.447, 6.123, 13.763], [1.533, 9.385, 7.21], [3.312, 3.668, 7.503], [7.314, 9.8, 9.239], [0.211, 3.65, 14.919], [0.505, 9.265, 9.602], [5.182, 1.82, 7.945], [1.002, 1.188, 12.758], [8.549, 3.567, 13.342], [4.558, 2.644, 14.524], [1.046, 8.33, 8.388], [0.899, 10.322, 11.925], [8.44, 9.643, 23.195], [4.942, 0.579, 24.722], [7.729, 5.042, 16.078], [1.449, 0.149, 19.474], [6.569, 1.486, 18.781], [4.895, 5.231, 19.124], [1.44, 9.387, 21.095], [4.89, 9.362, 20.969], [10.168, 2.738, 20.608], [10.188, 5.511, 22.914], [1.436, 4.392, 23.199], [3.19, 0.255, 22.911], [3.188, 5.502, 22.904], [6.942, 6.743, 18.849], [10.19, 0.26, 22.903], [1.383, 4.714, 17.18], [1.455, 5.343, 19.195], [6.69, 6.978, 24.296], [1.438, 0.577, 24.724], [5.18, 7.235, 16.269], [4.962, 0.118, 19.23], [1.436, 3.019, 24.673], [5.147, 4.592, 17.259], [10.304, 1.402, 18.899], [4.935, 3.021, 24.677], [8.478, 5.461, 19.49], [3.188, 2.977, 22.717], [8.535, 9.359, 21.029], [6.684, 2.695, 20.582], [8.437, 5.831, 24.73], [6.806, 9.396, 19.246], [1.306, 4.154, 20.956], [3.204, 6.575, 18.756], [3.188, 1.242, 19.082], [10.189, 8.234, 22.716], [6.689, 8.232, 22.713], [6.722, 7.96, 20.628], [10.19, 6.981, 24.301], [4.939, 5.829, 24.718], [4.985, 6.825, 20.586], [10.19, 2.984, 22.716], [8.49, 4.132, 21.093], [3.19, 6.976, 24.292], [3.189, 8.228, 22.708], [10.191, 1.727, 24.297], [6.691, 0.26, 22.905], [6.69, 1.725, 24.301], [3.244, 2.668, 20.614], [4.992, 1.584, 20.828], [8.44, 0.578, 24.723], [1.439, 9.642, 23.195], [3.19, 1.726, 24.301], [10.239, 7.976, 20.599], [5.011, 4.11, 20.975], [8.439, 8.273, 24.669], [3.235, 7.914, 20.582], [4.938, 8.27, 24.666], [8.441, 3.019, 24.671], [4.939, 4.388, 23.198], [6.69, 5.507, 22.907], [8.44, 4.394, 23.201], [8.432, 1.586, 20.657], [10.004, 3.992, 18.972], [1.52, 6.842, 20.715], [1.442, 8.271, 24.667], [4.941, 9.642, 23.195], [5.016, 9.715, 17.444], [8.554, 0.061, 19.201], [1.441, 5.83, 24.725], [1.418, 1.599, 20.888], [6.684, 2.98, 22.72], [10.173, 6.533, 19.048], [3.89, 1.596, 15.603], [1.847, 5.082, 15.151], [0.171, 2.848, 17.121], [3.182, 4.078, 19.208], [8.454, 6.831, 20.952], [8.819, 10.101, 15.166], [8.751, 6.232, 14.621], [6.853, 3.127, 17.024], [10.289, 9.368, 19.118], [6.882, 4.114, 19.102], [4.768, 7.158, 12.882], [6.824, 8.397, 17.152], [8.837, 2.162, 15.764], [2.631, 9.644, 15.564], [3.487, 8.177, 17.11], [8.325, 10.19, 17.226], [2.969, 9.221, 19.053], [8.134, 8.082, 15.41], [5.958, 3.161, 15.111], [5.584, 5.429, 15.222]]}, "structure_after_r2SCAN": {"cell_angstrom": [10.5, 10.5, 30.0], "elements": "O O Si O Si Si Si O O O O Si O O O O O O O Si O Si O Si O Si Si O O Si O Si O O O O O Si O O Si O Si Si O O Si O O O O Si Si O O O Si O Si O O O O O O O O Si O Si Si O Hf O O Hf O Hf O O Hf O Hf O O O O O Hf Hf O O Hf O O O O Hf O O Hf O O O O O O O Hf Hf O O O O Hf O Hf O Hf Hf O O Hf Hf Hf O O Hf O O Hf O Hf O O O O Hf O Hf O O O O O Lu Dy O O Lu Dy Dy O O O Dy O O Dy O O O O Dy", "tags": "01110001101101101001010101101101101111000100010111111011000110001001110122111111122221211221121121211211112212212122222112221121222221112211212111111111111111111111", "positions_angstrom": [[1.367, 3.552, 9.301], [0.333, 7.757, 11.616], [6.768, 5.017, 9.84], [3.844, 4.134, 14.355], [2.68, 0.043, 7.506], [1.785, 3.06, 7.805], [7.221, 2.867, 6.19], [7.109, 0.317, 14.091], [9.038, 9.741, 11.296], [1.906, 1.447, 7.738], [6.618, 0.404, 11.507], [3.987, 8.569, 12.561], [5.672, 4.278, 8.893], [2.178, 7.289, 15.557], [6.942, 8.292, 11.533], [3.459, 10.0, 8.852], [1.288, 5.15, 11.358], [0.466, 3.497, 6.88], [2.461, 7.602, 8.832], [2.659, 0.849, 15.436], [6.526, 1.433, 5.789], [1.806, 8.608, 14.666], [8.234, 2.994, 7.542], [7.469, 9.693, 10.882], [9.153, 5.465, 6.812], [6.268, 6.928, 12.102], [9.642, 2.824, 14.313], [6.089, 9.77, 7.023], [2.132, 1.148, 13.929], [5.952, 0.508, 13.014], [8.081, 5.749, 9.131], [0.076, 9.283, 11.137], [9.862, 3.363, 10.946], [5.876, 3.805, 6.403], [1.584, 2.484, 11.798], [0.339, 9.182, 14.578], [5.96, 6.069, 10.761], [0.954, 3.628, 10.84], [10.291, 7.312, 8.125], [7.688, 7.738, 7.6], [4.943, 3.433, 7.714], [10.106, 1.495, 13.448], [8.811, 6.591, 7.933], [9.366, 3.856, 6.66], [3.839, 0.305, 6.358], [3.767, 8.539, 10.966], [5.399, 0.698, 6.755], [4.787, 9.844, 13.082], [9.277, 5.722, 11.884], [7.049, 6.141, 13.268], [2.544, 8.412, 13.231], [0.329, 6.234, 12.111], [8.74, 4.169, 11.769], [5.242, 8.067, 8.813], [7.386, 3.986, 10.94], [1.663, 1.21, 16.63], [3.756, 8.474, 9.384], [8.5, 3.417, 5.27], [6.584, 8.789, 8.19], [5.066, 1.892, 13.082], [0.547, 6.171, 13.7], [1.533, 9.385, 7.21], [3.312, 3.668, 7.503], [7.314, 9.8, 9.239], [0.452, 3.65, 14.776], [0.505, 9.265, 9.602], [5.182, 1.82, 7.945], [1.081, 1.246, 12.736], [8.675, 3.685, 13.325], [4.714, 2.724, 14.44], [1.046, 8.33, 8.388], [0.978, 10.396, 11.876], [8.736, 9.732, 23.021], [5.238, 0.668, 24.548], [7.917, 5.154, 15.948], [1.728, 0.257, 19.27], [6.832, 1.592, 18.609], [5.154, 5.323, 18.981], [1.73, 9.487, 20.91], [5.166, 9.453, 20.8], [10.436, 2.83, 20.453], [10.484, 5.6, 22.739], [1.732, 4.481, 23.025], [3.486, 0.344, 22.736], [3.485, 5.592, 22.73], [7.223, 6.848, 18.686], [10.486, 0.35, 22.728], [1.628, 4.762, 17.036], [1.729, 5.432, 19.056], [6.986, 7.068, 24.121], [1.734, 0.666, 24.549], [5.399, 7.279, 16.184], [5.256, 0.215, 19.074], [1.732, 3.109, 24.499], [5.378, 4.618, 17.139], [10.544, 1.504, 18.762], [5.231, 3.11, 24.503], [8.756, 5.564, 19.329], [3.484, 3.066, 22.543], [8.827, 9.451, 20.851], [6.968, 2.796, 20.418], [8.733, 5.92, 24.555], [7.078, 9.496, 19.091], [1.571, 4.247, 20.791], [3.467, 6.658, 18.614], [3.494, 1.331, 18.929], [10.485, 8.323, 22.542], [6.985, 8.321, 22.538], [6.999, 8.05, 20.462], [10.486, 7.07, 24.127], [5.235, 5.919, 24.544], [5.263, 6.926, 20.417], [10.486, 3.074, 22.541], [8.773, 4.227, 20.924], [3.486, 7.065, 24.118], [3.485, 8.318, 22.534], [10.487, 1.817, 24.123], [6.987, 0.349, 22.731], [6.986, 1.815, 24.126], [3.53, 2.741, 20.452], [5.29, 1.674, 20.678], [8.737, 0.667, 24.549], [1.735, 9.732, 23.02], [3.486, 1.815, 24.127], [10.523, 8.074, 20.424], [5.296, 4.204, 20.801], [8.735, 8.362, 24.494], [3.498, 8.019, 20.42], [5.235, 8.36, 24.492], [8.737, 3.108, 24.497], [5.235, 4.477, 23.024], [6.986, 5.596, 22.733], [8.736, 4.484, 23.026], [8.692, 1.676, 20.497], [10.265, 4.088, 18.814], [1.79, 6.932, 20.557], [1.738, 8.36, 24.493], [5.237, 9.731, 23.02], [5.263, 9.791, 17.29], [8.836, 0.15, 19.047], [1.738, 5.919, 24.55], [1.7, 1.694, 20.695], [6.98, 3.07, 22.546], [10.45, 6.635, 18.872], [4.038, 1.683, 15.516], [2.016, 5.157, 15.024], [0.402, 2.917, 17.008], [3.445, 4.166, 19.064], [8.738, 6.925, 20.787], [8.954, 10.209, 15.016], [8.861, 6.356, 14.489], [7.097, 3.192, 16.895], [10.569, 9.462, 18.938], [7.166, 4.221, 18.936], [4.85, 7.218, 12.875], [7.035, 8.482, 17.021], [9.022, 2.302, 15.718], [2.81, 9.709, 15.474], [3.715, 8.243, 16.979], [8.568, 10.275, 17.074], [3.22, 9.307, 18.878], [8.251, 8.216, 15.214], [6.135, 3.212, 14.994], [5.749, 5.479, 15.13]]}, "notes_on_the_results": {"known_limit": "Where our DFT code holds a lanthanide's 4f shell in the core, it uses pslibrary's PAW files with an added f projector. That projector was set by agreement with VASP, so a repeat in VASP isn't wholly independent. "}, "run_times": ["melt and quench of 2 cells with the learned potential PET-MAD, 64 runs (164 atoms): 1,991 to 6,834 s each on 4 vCPUs (AMD EPYC, Intel Xeon).", "r²SCAN relaxation in our DFT code, 128 runs (164 atoms): 151 to 884 s each on 16 vCPUs (AMD EPYC, Intel Xeon).", "HSE06 single point in our DFT code, 4 runs (164 atoms): 485 to 964 s each on 16 vCPUs (AMD EPYC, Intel Xeon)."]}